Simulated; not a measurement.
{"formula": "DyNiGa", "space_group": "Pnma", "property": "optical response and colour of a metal", "method": {"name": "r²SCAN", "program": "our DFT code", "known_error": "In our tests on 21 metals, its reflectance near 633 nm missed the measured one by 4 percentage points in the median, but by 19 to 28 in copper, TiN and AuAl₂, and in an earlier test by 38 in VN."}, "notes": ["The spectrum is that of independent particles, without local fields or spin–orbit coupling. The free electrons' damping isn't calculated, but taken as 0.1 eV. The transitions between bands are smeared by 0.1 eV, and their lifetimes, which would smooth peaks and dips, are left out.", "A reflectance is a flat surface's at normal incidence, and the colour is that of its mirror reflection in daylight. They and ε are means over polarisations. The film is free-standing and has that mean ε, and the sunlight is AM1.5G. The sphere is far smaller than the wavelength, and a value for a range is a mean over photon energy.", "The 4f electrons of Dy are held in the core, so every transition from or to them is missing.", "The lowest plasmon is taken as the first energy at which ε₁ rises through zero with an ε₂ under 2, or under 5 if that zero is sharp. The strongest peak of energy loss can lie far higher. Over 8 eV ε₁ often grazes zero, so the plasmon can be many eV wide, and another zero could have counted. Its energy hasn't been tested against measurement.", "The remaining notes are on the crystal's structure and ground state.", "Dy is calculated as trivalent, with its 4f electrons held in the core, so their moment and levels are left out. Its PAW file is pslibrary's, regenerated with an added f projector that was set by agreement with VASP."], "caution": "The crystal's structure or ground state is in some doubt; see the notes after the results.", "values": {"unscreened_plasma_energy_of_free_electrons_eV": 3.52, "least_unscreened_plasma_energy_over_polarisations_eV": 2.88, "polarisation_of_plasmon_and_onset": "along b", "lowest_plasmon_eV": 14.36, "interband_onset_eV": null, "reflectance_percent": {"450 nm": 47, "550 nm": 54, "633 nm": 56, "650 nm": 56}, "permittivity_at_633_nm": {"ε1": -1.9, "ε2": 19}, "interband_ε2": {"0.5 eV": 82, "0.75 eV": 62, "1 eV": 39, "1.25 eV": 23, "1.5 eV": 20, "2 eV": 19, "3 eV": 12, "5 eV": 7.2}, "plasmonic_quality_−ε1/ε2_at_633_nm": 0.1, "colour_CIELAB": {"L*": 78, "a*": 1, "b*": 7, "C*": 7}, "sunlight_absorbed_by_an_opaque_piece_percent": 40, "daylight_through_a_10_nm_film_percent": 28, "width_of_hyperbolic_range_eV": 0.0, "absorption_of_a_small_sphere_in_water_um2_per_um3": {"400 to 700 nm": 19, "700 to 1350 nm": 5.9}, "mean_interband_ε2_from_800_to_2500_nm": 42}, "structure": {"cell": {"a": 6.834, "b": 4.275, "c": 7.219}, "sites": [["Dy", "4c", 0.0193, 0.25, 0.1963], ["Ni", "4c", 0.2938, 0.25, 0.9075], ["Ga", "4c", 0.1771, 0.25, 0.5798]], "relaxed_in": "r²SCAN", "starting_structure": "a calculated one from the Materials Project"}, "ground_state": {"method": "r²SCAN", "program": "our DFT code", "energy_above_hull_meV_per_atom": 0, "magnetic_order_without_4f_moments": "none"}, "notes_on_the_results": {"notes": ["The free electrons' plasma energy is 3.52 eV (3.6 along a, 4.0 along b and 2.9 along c). The plasmon is given for light polarised along b, where the crystal conducts best. That polarisation's ε₁ first rises through zero at 2.43 eV, but with an ε₂ of 8.4 that is too damped to count as a plasmon. The lowest zero that is sharp, or has little loss, is the plasmon at 14.36 eV.", "For light polarised along b, the ε₂ of the transitions between bands is already over 1 at 0.3 eV, the lowest energy that is looked at, so no onset is given. A clear window, in which it stays under 1 just above the plasmon, is looked for only where the plasmon lies under 5 eV.", "At 633 nm, by axis, ε is −5.2 + 18i along a, −4.9 + 13i along b and 4.4 + 26i along c. Depending on the polarisation, it reflects 58% along a, 56% along b and 56% along c, a contrast of 3 points by the unrounded values.", "The absorption of a small sphere of it in water has no strong, clear peak between 0.5 and 5 eV, but rises to 66 μm² per μm³ by 5 eV. The sphere's plasmon needs ε₁ near −3.5 and a small ε₂.", "From 4.14 eV to 5.31 eV, ε₁ is negative for one polarisation and positive for another, and that is the widest of several such stretches. But to count as hyperbolic it has to be larger in size than ε₂ in both, and no such range is 0.05 eV wide. Within that stretch it comes nearest at 4.64 eV, where ε is −1.7 + 7.4i along a, 1.5 + 7.4i along b and −1.5 + 8.2i along c.", "The remaining notes are on the crystal's structure and ground state.", "Learned potentials relaxed some other structures of this formula and put them higher, and DFT didn't calculate them, so one may still be lower."]}, "run_times": {"this_property": ["Our DFT code, r²SCAN single point with independent-particle optics (12 atoms, 300 k-points, 103 empty bands): 48 min on 4 vCPUs (AMD EPYC)."]}}